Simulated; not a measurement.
{"formula": "NaGe2N3", "space_group": "Cmc2_1", "property": "Seebeck coefficient against doping and temperature", "of": {"carriers": "electrons"}, "method": {"name": "Boltzmann equation at a constant relaxation time, on r²SCAN's bands with spin–orbit coupling", "program": "The DFT code and BoltzTraP2 26.3.1", "known_error": "In our only tests with gaps over 1 eV in r²SCAN, on three oxides and TiCoSb, whose gaps reach 2.2 eV, it fell short of all 14 measured coefficients, typically by a third."}, "notes": ["BoltzTraP2 interpolated the bands from 288 k-points that symmetry leaves distinct, and misses further points near the edges by about 2 meV.", "Each mass is that of one parabolic band with as many electrons and the same conductivity or Seebeck coefficient.", "The values without an axis are for grains of all orientations side by side.", "While one sign of carrier conducts, the coefficient depends on how the relaxation time changes with energy, and not on its length. The second set of values has scattering in proportion to the density of states, which in doped crystals missed measurements by more, nearly always falling short, and sometimes had the wrong sign.", "The highest power factor is sought among the dopings of 10¹⁷ to 10²¹ per cm³ that give the coefficient the carriers' own sign, and leave the Fermi level within 0.5 eV of the gap.", "Doping only moves the Fermi level in the static crystal's bands, which is crude at 10²¹ per cm³. Phonon drag and polarons are left out, and whether the crystal can be so doped or so heated isn't calculated.", "The remaining notes are on the crystal's structure and ground state.", "The gap in r²SCAN is typically 20 to 30% too narrow, by our tests."], "caution": "Some of these results are doubtful; see the notes after them.", "values": {"net_doping_per_cm3": [1e+18, 1e+19, 1e+20, 1e+21], "seebeck_coefficient_microvolt_per_K": {"300 K": [-331, -150, -41, null], "600 K": [-421, -230, -80, null], "900 K": [-476, -281, -114, null]}, "seebeck_coefficient_with_scattering_by_density_of_states_microvolt_per_K": {"300 K": [-281, -111, -22, null], "600 K": [-370, -182, -46, null], "900 K": [-422, -229, -70, null]}, "seebeck_coefficient_by_axis_microvolt_per_K": {"a": {"300 K": [-331, -150, -41, null], "600 K": [-421, -230, -80, null], "900 K": [-476, -281, -113, null]}, "b": {"300 K": [-331, -150, -41, null], "600 K": [-421, -230, -80, null], "900 K": [-476, -281, -114, null]}, "c": {"300 K": [-331, -150, -41, null], "600 K": [-421, -230, -80, null], "900 K": [-476, -281, -113, null]}}, "conductivity_over_relaxation_time_1e18_per_ohm_m_s": {"300 K": [0.098, 0.96, 8.6, null], "600 K": [0.094, 0.93, 8.4, null], "900 K": [0.09, 0.89, 8.2, null]}, "conductivity_over_relaxation_time_by_axis_1e18_per_ohm_m_s": {"a": {"300 K": [0.09, 0.88, 7.8, null], "600 K": [0.086, 0.85, 7.7, null], "900 K": [0.082, 0.81, 7.5, null]}, "b": {"300 K": [0.094, 0.93, 8.3, null], "600 K": [0.09, 0.89, 8.1, null], "900 K": [0.087, 0.86, 7.9, null]}, "c": {"300 K": [0.11, 1.1, 9.5, null], "600 K": [0.1, 1.0, 9.4, null], "900 K": [0.1, 0.99, 9.1, null]}}, "fermi_level_above_the_conduction_band_bottom_eV": {"300 K": [-0.03, 0.05, 0.26, null], "600 K": [-0.12, 0.01, 0.25, null], "900 K": [-0.23, -0.04, 0.23, null]}, "conductivity_mass_in_electron_masses": {"300 K": [0.29, 0.29, 0.33, null], "600 K": [0.3, 0.3, 0.34, null], "900 K": [0.31, 0.32, 0.34, null]}, "seebeck_mass_in_electron_masses": {"300 K": [0.28, 0.28, 0.29, null], "600 K": [0.29, 0.29, 0.3, null], "900 K": [0.29, 0.29, 0.3, null]}, "highest_power_factor_over_relaxation_time_1e10_W_per_m_K2_s": {"300 K": 2.2, "600 K": 6.0, "900 K": 11}, "doping_at_that_power_factor_per_cm3": {"300 K": 1e+19, "600 K": 4e+19, "900 K": 7e+19}, "seebeck_coefficient_at_that_power_factor_microvolt_per_K": {"300 K": -130, "600 K": -135, "900 K": -137}, "gap_of_these_bands_eV": 3.07}, "structure": {"cell": {"a": 9.873, "b": 5.778, "c": 5.124}, "sites": [["Na", "4a", 0, 0.1623, 0], ["Ge", "8b", 0.1681, 0.3434, 0.4676], ["N", "4a", 0, 0.243, 0.5371], ["N", "8b", 0.2091, 0.3679, 0.1125]], "relaxed_in": "r²SCAN", "starting_structure": "a calculated one from the Materials Project"}, "ground_state": {"method": "r²SCAN", "program": "dft", "energy_above_hull_meV_per_atom": 0, "magnetic_order": "none"}, "notes_on_the_results": {"notes": ["The bands have a gap of 3.07 eV, against a gap of 3.08 eV without spin–orbit coupling.", "Within 0.3 eV of their bottom, the conduction bands have minima at Γ (one valley).", "A null Seebeck coefficient at one doping is where the Fermi level would lie over 0.5 eV beyond the gap, which wasn't calculated."]}, "run_times": {"this_property": ["r²SCAN+SOC single point with band energies, 3 runs (12 atoms, 72 k-points): from 17 s (bands at 58 k-points) to 28 s (bands at 168 k-points) on 16 vCPUs (AMD EPYC), summing to 67 s.", "BoltzTraP2, band interpolation and Boltzmann transport (12 atoms, 16 bands, 288 irreducible k-points): 8 s on 4 vCPUs (Intel Xeon).", "BoltzTraP2, band interpolation and search for valleys (12 atoms, 16 bands, 288 irreducible k-points): 5 s on 4 vCPUs (Intel Xeon).", "Together these used 19 vCPU-minutes."]}}